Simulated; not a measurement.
{"formula": "C17H14AuClN2", "space_group": "P-1", "property": "Bader charges", "method": {"name": "r²SCAN+rVV10, with Bader's analysis of the density", "program": "our DFT code", "known_error": "In our tests on over 100 crystals, our DFT code's and VASP's mean charges of an element differed by 0.01 e in the median, and by about 0.3 e at most, in perchlorates, where our DFT code's match a calculation with all the electrons."}, "notes": ["Sites are numbered by element in the order of the structure's list, and are given only where an element's atoms differ by 0.05 e or more.", "A Bader charge is not an oxidation state: in a salt it's usually smaller, and in an alloy it also counts how the atoms share the space.", "Our own script averages the atoms' charges, and gives any maximum of the density on a bond between two like atoms of a non-metal or metalloid to those atoms.", "The values leave out spin–orbit coupling.", "The remaining notes are on the crystal's structure and ground state.", "In a crystal of molecules, the gap in r²SCAN+rVV10 was typically 35 to 45% narrower than by G₀W₀ in our tests."], "structure": {"cell": {"a": 8.433, "b": 8.923, "c": 10.539, "alpha": 85.17, "beta": 66.95, "gamma": 88.27}, "sites": [["N", "2i", 0.0616, 0.3584, 0.2738], ["N", "2i", 0.2148, 0.247, 0.3749], ["H", "2i", 0.0415, 0.8373, 0.7727], ["H", "2i", 0.1163, 0.2197, 0.6517], ["H", "2i", 0.1392, 0.9964, 0.8822], ["H", "2i", 0.1595, 0.018, 0.3565], ["H", "2i", 0.1744, 0.0372, 0.5914], ["H", "2i", 0.2705, 0.6418, 0.6783], ["H", "2i", 0.2793, 0.2361, 0.9287], ["H", "2i", 0.3085, 0.1333, 0.6523], ["H", "2i", 0.3805, 0.3257, 0.4552], ["H", "2i", 0.427, 0.4597, 0.7717], ["H", "2i", 0.3879, 0.1658, 0.0931], ["H", "2i", 0.43, 0.1444, 0.3935], ["H", "2i", 0.4562, 0.0194, 0.8188], ["H", "2i", 0.4642, 0.6112, 0.0652], ["Au", "2i", 0.237, 0.5797, 0.3773], ["C", "2i", 0.0244, 0.5304, 0.7795], ["C", "2i", 0.0357, 0.3011, 0.917], ["C", "2i", 0.0398, 0.2056, 0.2731], ["C", "2i", 0.0564, 0.5932, 0.1362], ["C", "2i", 0.1274, 0.7886, 0.0082], ["C", "2i", 0.1366, 0.1356, 0.3366], ["C", "2i", 0.1685, 0.385, 0.3386], ["C", "2i", 0.2024, 0.547, 0.7477], ["C", "2i", 0.2075, 0.3162, 0.889], ["C", "2i", 0.2066, 0.9118, 0.922], ["C", "2i", 0.219, 0.6813, 0.0602], ["C", "2i", 0.2237, 0.1473, 0.5963], ["C", "2i", 0.2898, 0.4434, 0.8011], ["C", "2i", 0.3254, 0.2177, 0.4519], ["C", "2i", 0.3859, 0.9243, 0.8867], ["C", "2i", 0.3926, 0.6923, 0.0265], ["C", "2i", 0.4749, 0.8183, 0.9369], ["Cl", "2i", 0.3316, 0.8019, 0.4193]], "relaxed_in": "r²SCAN+rVV10", "starting_structure": "a measured one from the Crystallography Open Database"}, "values": {"mean_charges_e": {"N": -1.35, "H": 0.07, "Au": 0.23, "C": 0.12, "Cl": -0.59}, "charges_of_unlike_sites_e": {"H1": 0.13, "H2": 0.02, "H3": 0.06, "H4": 0.16, "H5": 0.03, "H6": 0.09, "H7": 0.06, "H8": 0.04, "H9": 0.06, "H10": 0.07, "H11": 0.05, "H12": 0.05, "H13": 0.07, "H14": 0.06, "C1": 0.38, "C2": -0.05, "C3": 0.38, "C4": -0.01, "C5": -0.06, "C6": 0.39, "C7": 0.95, "C8": -0.02, "C9": -0.01, "C10": -0.03, "C11": -0.04, "C12": -0.02, "C13": -0.02, "C14": 0.35, "C15": -0.05, "C16": 0.0, "C17": -0.03}, "mean_basin_volumes_Å3": {"N": 11.1, "H": 6.4, "Au": 30.2, "C": 10.6, "Cl": 32.9}}, "ground_state": {"method": "r²SCAN+rVV10", "program": "our DFT code", "energy_above_hull_meV_per_atom": 262, "magnetic_order": "none"}, "notes_on_the_results": {"notes": ["The basins leave out 2% of the cell, where the density is under 0.001 electrons per bohr³."]}, "run_times": {"this_property": ["Our DFT code, r²SCAN+rVV10 single point with Bader charges (70 atoms, 72 k-points): 1.9 min on 16 vCPUs (Intel Xeon)."]}}